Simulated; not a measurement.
{"formula": "KGaPaBr6", "space_group": "P-31c", "property": "band gap", "method": {"name": "HSE06, without phonons or spin–orbit coupling", "program": "dft", "known_error": "We have no test on such magnets, and in our tests on four magnetic dioxides of actinides HSE06 missed the measured gap by 0.3 eV on average."}, "notes": ["Spin–orbit coupling, which is left out, splits a partly filled f shell, and may change this gap markedly.", "The remaining notes are on the crystal's structure and ground state.", "Few compounds of Pa have been made, so a missing competing phase is likelier than usual.", "A partly filled 5f shell has several states in r²SCAN, and a calculation can end in one that is up to 0.1 eV per atom above the lowest, with another gap and another ranking of the magnetic orders.", "r²SCAN puts the filled 5f levels of protactinium too high and the empty ones too low, so the real gap may be much wider than r²SCAN's, as it was by 1.5 to 2 eV in our tests of three dioxides.", "r²SCAN+rVV10 can choose the wrong magnetic order, or give one to a crystal that really has none."], "caution": "The crystal's structure or ground state is in some doubt; see the notes after the results.", "structure": {"cell": {"a": 7.689, "c": 13.044}, "sites": [["K", "2b", 0, 0, 0], ["Ga", "2c", "1/3", "2/3", 0.25], ["Pa", "2d", "2/3", "1/3", 0.25], ["Br", "12i", 0.0257, 0.3743, 0.6278]], "relaxed_in": "r²SCAN+rVV10", "starting_structure": "a calculated one from the Alexandria database"}, "values": {"band_gap_eV": 3.39, "gap_type": "direct", "valence_top_at": "M", "conduction_bottom_at": "M", "least_direct_gap_eV": 3.39, "band_gap_with_spin_orbit_eV": null}, "ground_state": {"method": "r²SCAN+rVV10", "program": "dft", "energy_above_hull_meV_per_atom": 53, "band_gap_eV": 1.29, "band_gap_with_spin_orbit_eV": 1.03, "magnetic_order": "ferromagnetic", "kind_of_order_is_decided_in_this_method": false}, "notes_on_the_results": {"notes": ["Both edges belong to the majority spin.", "The valence bands are as high at Γ, to within 0.01 eV.", "HSE06 with spin–orbit coupling isn't set up here for magnets. The change that the coupling makes in r²SCAN+rVV10 would leave a gap of 3.14 eV, but what it does to this partly filled shell there needn't hold in HSE06.", "The remaining notes are on the crystal's structure and ground state.", "The ground state's moments on protactinium are the spins alone, without the orbital moments that spin–orbit coupling brings. The real moments on protactinium, and their order, may be quite different, or they may vanish.", "The magnetic order is undecided, since the lowest states are too close to rank with confidence. The spins lie 7.7 Å or more apart and hardly couple, so they would be paramagnetic at all but the lowest temperatures."]}, "run_times": {"this_property": ["HSE06 single point with band energies (18 atoms, 12 k-points, bands at 4 k-points, spin-polarised): 7.3 min on 16 vCPUs (Intel Xeon).", "HSE06 single point with band energies (18 atoms, 12 k-points, bands at 4 k-points, spin-polarised): 4.3 min on 32 vCPUs (Intel Xeon).", "PBEsol+U single point, 2 runs (18 atoms, 2×2×2 k-mesh, spin-polarised): 20 to 22 s each on 4 vCPUs (Intel Xeon).", "PBEsol+U search for the lowest filling of the orbitals (18 atoms, 2×2×2 k-mesh, spin-polarised, light settings): 3.5 min on 4 vCPUs (Intel Xeon).", "Together these used 4.5 vCPU-hours."]}}